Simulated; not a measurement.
{"material": "Lu on ZnTe(110)", "family": "semiconductors under one contact", "design": {"semiconductor": "ZnTe", "face": "(110)", "contact": "Lu"}, "name": "Lu on ZnTe(110)", "semiconductor": "ZnTe", "semiconductor_face": "(110)", "contact": "Lu", "contact_structure": "hcp", "contact_space_group": "P6_3/mmc", "spin": "none, so any magnetic order is left out", "terminating_element": null, "segregated_element": null, "method": "Periodic cells of alternating semiconductor and contact, each with two interfaces and its own orientation of the contact, which takes the strain. The learned potential PET-MAD chose each cell's endings and arrangement. Our DFT code then relaxed all but the semiconductor's middle in r²SCAN (PAW, 480 eV). A barrier joins r²SCAN's Fermi level to the bulk's HSE06 band edges through the electrostatic potential in that middle, with spin–orbit coupling in the valence edge. It and the interface energy are means of the cell's two interfaces. The interface energy is against the bulk semiconductor and the strained contact, whose strain energy is the learned potential's, at the chemical potentials given, which are in the middle of any range that is left free, and against the pure element for any added atoms. That with no reservoir has each cell at the potentials that favour it least, of those that the two crystals allow. A relaxation has settled once its forces are under 0.12 eV/Å and the next step promises under 0.03 eV, or once they are under 0.35 eV/Å and two steps have gained under 0.03 eV.", "check_against_measurements": {"summary": "The calculated electron barriers were compared with 84 published values, for cleanly laid metals and a few silicides on 16 semiconductors, and their difference between two semiconductors under one contact was 0.42 eV off (root mean square), or 0.38 eV without two partly finished cases. Diamond, SiC, GaN and ZnO were then set aside, as their barriers had been 0.6 to 1.2 eV off in separate checks of changing the contact, and on the other eleven it was 0.30 eV off, against 0.58 eV for predicting none, with barriers that were 0.16 eV too low on average, and nearly 0.4 eV on ZnS, ZnTe and CdTe. The difference between two contacts on one III–V crystal was worse than predicting none, and so was that between two nitrides or other such compounds on Si or Ge. On Ge, counting a later comparison, six of the seven contacts that were calculated under 0.35 eV measure 0.49 to 0.60. The ordered alloys, InAs, GaSb, AlSb, AlP, BP, BAs, BeTe, CdSe, the polar faces of CdS, compound contacts on any of these but Si and Ge, hole barriers, interface energies and the effect of changing the face are unchecked.", "properties": {"electron barrier": {"bar": "missed, with an error in a change of 0.42 eV, against a bar of 0.40 and 1.50 for predicting no change, once two partly finished cases are counted", "least_change_taken_as_resolved": "0.45 eV"}}, "failed": {"a barrier's change between two contacts on one III–V crystal": "an error in a change of 0.22 eV, against a bar of 0.40 and 0.17 for predicting no change", "a barrier's change between two nitrides or other such compounds on Si or Ge": "an error in a change of 0.36 eV, against a bar of 0.40 and 0.26 for predicting no change"}}, "known_limit": "Where our DFT code holds a lanthanide's 4f shell in the core, it uses pslibrary's PAW files with an added f projector. That projector was set by agreement with VASP, so a repeat in VASP isn't wholly independent.", "notes": ["the 4f electrons of Lu are held in the core, as for a trivalent atom", "every interface is clean and at 0 K; the search lets the outer 3 to 4 Å of each crystal mix, which for a reactive metal can take up most or all of the contact, as that may be only 11 Å thick", "the search is short and can miss the lowest arrangement, and the barriers have no image lowering or band bending", "the k-mesh is shifted to leave out the zone's centre, so states at a band's very edge aren't sampled; a negative barrier means that the Fermi level lies in the band, and its size is rough", "VASP supplied the band edges' small steps from the k-mesh to the true extrema, and the spin–orbit shift"], "caution": "Some of these results are doubtful; see the notes after them.", "electron_barrier_eV": 0.47, "hole_barrier_eV": 1.49, "hse06_band_gap_eV": 1.96, "interface_energy_J_per_m2": -1.49, "interface_energy_with_no_reservoir_J_per_m2": -1.18, "values_are": "means over the cells", "cells_without_a_result": 0, "barrier_standard_error_eV": 0.18, "barrier_standard_error_is": "from the difference between a cell's two interfaces", "chemical_potentials_against_the_elements_eV": {"Zn": -0.57, "Te": -0.57, "Lu": 0.0}, "cells": [{"contact_face": "(10-10)", "contact_strains_percent": [6.4, -3.2], "area_angstrom2": 79.3, "formula": "Lu37Te45Zn38", "electron_barrier_eV": 0.53, "hole_barrier_eV": 1.43, "interface_energy_J_per_m2": -1.64, "depth_of_the_deepest_atom_whose_bonding_differs_from_the_bulks_angstrom": 4.5, "k_mesh": [4, 4, 1], "largest_force_eV_per_angstrom": 0.099, "relaxation_settled": true, "thickest_mixed_layer_angstrom": 7.3, "contact_atoms": 37, "contact_atoms_over_3.6_angstrom_from_the_semiconductors": 10, "structure_from_the_learned_potential": {"lattice_angstrom": [[4.324, 6.115, 0.0], [-8.647, 6.115, 0.0], [-4.227, 0.572, 42.732]], "species": ["Lu", "Lu", "Lu", "Lu", "Zn", "Te", "Lu", "Te", "Lu", "Lu", "Lu", "Lu", "Te", "Lu", "Te", "Te", "Lu", "Zn", "Te", "Zn", "Te", "Te", "Zn", "Lu", "Zn", "Te", "Te", "Zn", "Zn", "Te", "Te", "Te", "Zn", "Te", "Zn", "Zn", "Te", "Te", "Te", "Zn", "Zn", "Zn", "Te", "Te", "Te", "Zn", "Zn", "Zn", "Te", "Te", "Te", "Zn", "Zn", "Zn", "Te", "Te", "Te", "Zn", "Zn", "Zn", "Te", "Te", "Te", "Zn", "Zn", "Zn", "Te", "Te", "Te", "Zn", "Zn", "Zn", "Te", "Te", "Zn", "Zn", "Zn", "Te", "Zn", "Zn", "Te", "Zn", "Te", "Te", "Te", "Te", "Lu", "Te", "Lu", "Lu", "Zn", "Zn", "Lu", "Te", "Te", "Lu", "Zn", "Te", "Zn", "Te", "Lu", "Lu", "Lu", "Lu", "Lu", "Lu", "Lu", "Lu", "Lu", "Lu", "Lu", "Lu", "Lu", "Lu", "Lu", "Lu", "Lu", "Lu", "Lu", "Lu"], "cartesian_positions_angstrom": [[3.973, 6.157, -19.734], [-0.336, 9.111, -19.232], [1.777, 2.817, -19.272], [-2.624, 5.86, -19.015], [-1.348, 7.446, -17.214], [2.756, 4.976, -17.316], [-0.157, 4.144, -17.044], [-5.0, 5.15, -17.09], [1.591, 7.745, -16.822], [-4.308, 8.233, -16.791], [-7.566, 6.698, -16.572], [-2.511, 5.472, -15.415], [-0.692, 2.27, -14.684], [-1.424, 8.83, -14.654], [-3.734, 10.59, -14.476], [0.384, 6.088, -14.363], [2.115, 3.452, -14.393], [-4.777, 7.095, -14.222], [-3.929, 4.436, -13.179], [-2.316, 2.355, -12.473], [-6.487, 7.798, -11.977], [-2.038, 7.817, -11.828], [0.427, 6.83, -11.378], [-4.308, 7.65, -10.012], [-2.324, 2.727, -9.981], [-4.335, 10.84, -9.898], [-0.133, 4.669, -9.889], [2.046, 3.349, -9.801], [-2.039, 9.548, -9.772], [-4.173, 4.725, -9.598], [-6.486, 7.691, -7.667], [-2.145, 7.733, -7.648], [-4.334, 12.144, -7.607], [2.173, 7.627, -7.619], [0.008, 6.058, -7.605], [-4.291, 6.146, -7.385], [-4.324, 4.586, -5.405], [-4.324, 10.701, -5.405], [0.0, 4.586, -5.405], [-2.162, 9.172, -5.405], [-6.486, 9.172, -5.405], [-2.162, 3.057, -5.405], [-2.162, 7.643, -3.243], [-6.486, 7.643, -3.243], [-2.162, 1.529, -3.243], [-4.324, 6.115, -3.243], [-8.647, 6.115, -3.243], [0.0, 6.115, -3.243], [-4.324, 4.586, -1.081], [-4.324, 10.701, -1.081], [0.0, 4.586, -1.081], [-2.162, 9.172, -1.081], [-6.486, 9.172, -1.081], [-2.162, 3.057, -1.081], [-2.162, 7.643, 1.081], [-6.486, 7.643, 1.081], [-2.162, 1.529, 1.081], [-4.324, 6.115, 1.081], [-8.647, 6.115, 1.081], [0.0, 6.115, 1.081], [-4.324, 4.586, 3.243], [-4.324, 10.701, 3.243], [0.0, 4.586, 3.243], [-2.162, 9.172, 3.243], [-6.486, 9.172, 3.243], [-2.162, 3.057, 3.243], [-2.162, 7.643, 5.405], [-6.486, 7.643, 5.405], [-2.162, 1.529, 5.405], [-4.324, 6.115, 5.405], [-8.647, 6.115, 5.405], [0.0, 6.115, 5.405], [0.014, 4.494, 7.48], [-4.325, 4.528, 7.504], [-2.228, 9.232, 7.488], [-2.16, 3.005, 7.582], [-6.448, 9.106, 7.628], [-4.357, 10.742, 7.632], [0.039, 6.198, 9.396], [-4.229, 6.02, 9.573], [-2.122, 7.756, 9.696], [-4.299, 12.203, 9.838], [-2.143, 1.567, 9.847], [-6.454, 7.692, 9.97], [-0.363, 4.825, 11.593], [-4.247, 4.694, 11.907], [-3.921, 7.676, 12.031], [-4.466, 10.577, 12.054], [0.593, 7.672, 12.435], [1.584, 3.079, 12.905], [-6.335, 6.314, 13.114], [-1.244, 2.083, 14.07], [-1.892, 4.778, 14.207], [-1.895, 7.814, 14.267], [1.237, 5.612, 14.763], [-3.399, 10.407, 14.93], [-7.896, 7.119, 14.949], [-4.76, 4.935, 15.426], [-3.335, 2.32, 15.51], [-5.509, 8.478, 15.527], [0.644, 3.425, 16.794], [-3.346, 6.933, 17.053], [3.006, 6.681, 17.042], [-1.324, 9.442, 17.692], [-6.697, 6.469, 17.7], [-0.242, 6.406, 17.647], [-2.424, 3.78, 17.751], [-4.57, 9.774, 18.11], [-0.185, 2.003, 19.779], [-4.524, 5.22, 20.021], [1.813, 5.06, 19.94], [-2.437, 7.918, 20.209], [0.891, 8.226, 20.382], [-3.444, 11.229, 20.74], [-1.369, 4.896, 20.635], [-5.718, 8.077, 20.735], [2.991, 6.679, 22.794], [-1.306, 9.694, 22.82], [0.819, 3.45, 22.72], [-3.614, 6.547, 22.974]]}, "structure_relaxed_in_r2scan": {"lattice_angstrom": [[4.324, 6.115, 0.0], [-8.647, 6.115, 0.0], [-4.177, 0.648, 42.982]], "species": ["Lu", "Lu", "Lu", "Lu", "Zn", "Te", "Lu", "Te", "Lu", "Lu", "Lu", "Lu", "Te", "Lu", "Te", "Te", "Lu", "Zn", "Te", "Zn", "Te", "Te", "Zn", "Lu", "Zn", "Te", "Te", "Zn", "Zn", "Te", "Te", "Te", "Zn", "Te", "Zn", "Zn", "Te", "Te", "Te", "Zn", "Zn", "Zn", "Te", "Te", "Te", "Zn", "Zn", "Zn", "Te", "Te", "Te", "Zn", "Zn", "Zn", "Te", "Te", "Te", "Zn", "Zn", "Zn", "Te", "Te", "Te", "Zn", "Zn", "Zn", "Te", "Te", "Te", "Zn", "Zn", "Zn", "Te", "Te", "Zn", "Zn", "Zn", "Te", "Zn", "Zn", "Te", "Zn", "Te", "Te", "Te", "Te", "Lu", "Te", "Lu", "Lu", "Zn", "Zn", "Lu", "Te", "Te", "Lu", "Zn", "Te", "Zn", "Te", "Lu", "Lu", "Lu", "Lu", "Lu", "Lu", "Lu", "Lu", "Lu", "Lu", "Lu", "Lu", "Lu", "Lu", "Lu", "Lu", "Lu", "Lu", "Lu", "Lu"], "cartesian_positions_angstrom": [[3.92, 6.206, -19.778], [-0.46, 9.086, -18.959], [1.667, 2.745, -19.386], [-2.717, 5.938, -19.006], [-1.053, 7.069, -17.11], [2.657, 4.89, -17.438], [-0.244, 4.097, -17.156], [-5.106, 5.277, -17.06], [1.729, 7.683, -16.9], [-4.356, 8.239, -16.822], [-7.67, 6.665, -16.578], [-2.642, 5.236, -15.439], [-0.76, 2.279, -14.649], [-1.455, 8.738, -14.739], [-3.772, 10.504, -14.581], [0.225, 6.074, -14.587], [2.041, 3.462, -14.46], [-4.658, 7.155, -14.242], [-4.084, 4.383, -13.157], [-2.396, 2.367, -12.326], [-6.453, 7.859, -12.025], [-2.03, 7.747, -11.843], [0.478, 6.614, -11.676], [-4.285, 7.592, -10.104], [-2.042, 2.91, -9.973], [-4.28, 10.834, -9.89], [-0.018, 4.745, -9.805], [2.096, 3.337, -9.825], [-1.979, 9.523, -9.855], [-4.132, 4.71, -9.556], [-6.493, 7.704, -7.643], [-2.133, 7.737, -7.631], [-4.332, 12.149, -7.628], [2.225, 7.684, -7.612], [0.064, 6.14, -7.579], [-4.309, 6.164, -7.396], [-4.324, 4.586, -5.405], [-4.324, 10.701, -5.405], [0.0, 4.586, -5.405], [-2.162, 9.172, -5.405], [-6.486, 9.172, -5.405], [-2.162, 3.057, -5.405], [-2.162, 7.643, -3.243], [-6.486, 7.643, -3.243], [-2.162, 1.529, -3.243], [-4.324, 6.115, -3.243], [-8.647, 6.115, -3.243], [0.0, 6.115, -3.243], [-4.324, 4.586, -1.081], [-4.324, 10.701, -1.081], [0.0, 4.586, -1.081], [-2.162, 9.172, -1.081], [-6.486, 9.172, -1.081], [-2.162, 3.057, -1.081], [-2.162, 7.643, 1.081], [-6.486, 7.643, 1.081], [-2.162, 1.529, 1.081], [-4.324, 6.115, 1.081], [-8.647, 6.115, 1.081], [0.0, 6.115, 1.081], [-4.324, 4.586, 3.243], [-4.324, 10.701, 3.243], [0.0, 4.586, 3.243], [-2.162, 9.172, 3.243], [-6.486, 9.172, 3.243], [-2.162, 3.057, 3.243], [-2.162, 7.643, 5.405], [-6.486, 7.643, 5.405], [-2.162, 1.529, 5.405], [-4.324, 6.115, 5.405], [-8.647, 6.115, 5.405], [0.0, 6.115, 5.405], [0.018, 4.48, 7.451], [-4.33, 4.522, 7.48], [-2.244, 9.223, 7.518], [-2.161, 2.999, 7.612], [-6.454, 9.061, 7.675], [-4.371, 10.726, 7.61], [0.034, 6.155, 9.401], [-4.272, 6.005, 9.565], [-2.111, 7.711, 9.662], [-4.313, 12.165, 9.856], [-2.148, 1.524, 9.809], [-6.483, 7.672, 9.965], [-0.212, 4.804, 11.611], [-4.172, 4.624, 11.855], [-3.871, 7.59, 12.052], [-4.383, 10.514, 12.026], [0.583, 7.66, 12.451], [1.716, 3.018, 12.922], [-6.222, 6.404, 13.22], [-1.255, 1.998, 13.96], [-1.821, 4.718, 14.199], [-1.888, 7.777, 14.301], [1.261, 5.668, 14.807], [-3.364, 10.432, 14.871], [-7.916, 7.172, 15.03], [-4.714, 4.941, 15.34], [-3.269, 2.402, 15.562], [-5.523, 8.559, 15.636], [0.567, 3.456, 16.86], [-3.352, 6.912, 17.058], [3.012, 6.776, 17.101], [-1.393, 9.554, 17.633], [-6.763, 6.568, 17.798], [-0.206, 6.53, 17.714], [-2.487, 3.779, 17.878], [-4.61, 9.829, 18.188], [-0.191, 2.066, 19.896], [-4.642, 5.291, 20.095], [1.776, 5.146, 20.015], [-2.441, 8.03, 20.17], [0.848, 8.31, 20.594], [-3.551, 11.257, 20.95], [-1.452, 5.032, 20.704], [-5.684, 8.201, 20.991], [2.963, 6.674, 22.95], [-1.373, 9.806, 22.941], [0.736, 3.601, 22.803], [-3.616, 6.557, 23.122]]}}, {"contact_face": "(10-11)", "contact_strains_percent": [-1.7, -2.3], "area_angstrom2": 105.8, "formula": "Lu60Te53Zn48", "electron_barrier_eV": 0.4, "hole_barrier_eV": 1.55, "interface_energy_J_per_m2": -1.34, "rough_electron_barriers_at_the_semiconductors_upper_and_lower_faces_from_the_field_in_its_middle_eV": [0.05, 0.76], "depth_of_the_deepest_atom_whose_bonding_differs_from_the_bulks_angstrom": 4.4, "k_mesh": [4, 4, 1], "largest_force_eV_per_angstrom": 0.032, "relaxation_settled": true, "thickest_mixed_layer_angstrom": 6.2, "contact_atoms": 60, "contact_atoms_over_3.6_angstrom_from_the_semiconductors": 22, "structure_from_the_learned_potential": {"lattice_angstrom": [[8.647, 6.115, 0.0], [-8.647, 6.115, 0.0], [4.022, 1.351, 42.264]], "species": ["Lu", "Lu", "Lu", "Lu", "Lu", "Lu", "Lu", "Lu", "Lu", "Lu", "Te", "Te", "Te", "Zn", "Te", "Te", "Lu", "Te", "Lu", "Lu", "Zn", "Lu", "Zn", "Lu", "Te", "Lu", "Zn", "Zn", "Te", "Lu", "Te", "Zn", "Zn", "Zn", "Lu", "Lu", "Te", "Zn", "Te", "Zn", "Te", "Te", "Te", "Te", "Zn", "Te", "Te", "Zn", "Zn", "Zn", "Te", "Te", "Te", "Te", "Zn", "Zn", "Zn", "Zn", "Te", "Te", "Te", "Te", "Zn", "Zn", "Zn", "Zn", "Te", "Te", "Te", "Te", "Zn", "Zn", "Zn", "Zn", "Te", "Te", "Te", "Te", "Zn", "Zn", "Zn", "Zn", "Te", "Te", "Te", "Te", "Zn", "Zn", "Zn", "Zn", "Te", "Te", "Te", "Te", "Zn", "Zn", "Zn", "Zn", "Zn", "Zn", "Te", "Te", "Zn", "Te", "Te", "Zn", "Zn", "Zn", "Zn", "Te", "Te", "Te", "Lu", "Te", "Lu", "Te", "Te", "Te", "Lu", "Zn", "Lu", "Lu", "Lu", "Lu", "Lu", "Lu", "Te", "Zn", "Lu", "Zn", "Lu", "Lu", "Lu", "Lu", "Lu", "Lu", "Lu", "Lu", "Lu", "Lu", "Lu", "Lu", "Lu", "Lu", "Lu", "Lu", "Lu", "Lu", "Lu", "Lu", "Lu", "Lu", "Lu", "Lu", "Lu", "Lu", "Lu", "Lu", "Lu", "Lu", "Lu"], "cartesian_positions_angstrom": [[-1.277, 5.452, -18.471], [5.728, 5.732, -18.237], [-4.602, 5.77, -18.153], [0.447, 11.796, -18.078], [2.423, 5.482, -18.035], [0.584, 2.798, -17.835], [-1.37, 9.079, -17.706], [-2.854, 2.888, -17.496], [-4.515, 8.864, -17.345], [2.366, 9.033, -17.359], [0.353, 6.987, -16.724], [4.058, 6.832, -15.75], [-0.932, 1.204, -15.712], [-0.936, 4.121, -15.48], [1.982, 3.74, -15.279], [-4.542, 4.543, -15.368], [-2.397, 6.649, -15.254], [0.497, 10.219, -15.302], [-6.502, 6.771, -15.268], [6.222, 4.748, -14.972], [-4.146, 8.59, -14.106], [-3.021, 2.472, -13.866], [-0.444, 2.424, -12.659], [3.261, 5.523, -12.947], [0.216, 6.852, -13.173], [-4.482, 5.406, -12.435], [-2.877, 10.005, -12.366], [6.675, 6.329, -12.396], [-7.145, 6.601, -12.316], [0.125, 9.772, -12.335], [3.255, 8.506, -11.97], [-1.714, 4.805, -12.973], [0.744, 4.525, -11.997], [-2.433, 7.514, -12.326], [2.187, 2.784, -10.401], [6.29, 9.006, -10.454], [4.33, 4.748, -10.004], [-2.159, 8.835, -10.125], [-0.069, 4.42, -9.425], [2.318, 9.376, -9.458], [-0.05, 10.535, -9.558], [-4.296, 4.924, -9.534], [2.148, 1.59, -7.63], [-2.168, 7.748, -7.636], [-0.042, 6.212, -7.465], [-2.192, 1.547, -7.702], [2.209, 7.591, -7.562], [-0.013, 0.057, -7.488], [4.377, 6.069, -7.574], [-4.305, 6.316, -7.32], [-4.324, 4.586, -5.405], [0.0, 10.701, -5.405], [0.0, 4.586, -5.405], [4.324, 4.586, -5.405], [-2.162, 9.172, -5.405], [2.162, 3.057, -5.405], [2.162, 9.172, -5.405], [-2.162, 3.057, -5.405], [-2.162, 7.643, -3.243], [2.162, 1.529, -3.243], [2.162, 7.643, -3.243], [-2.162, 1.529, -3.243], [-8.647, 6.115, -3.243], [4.324, 6.115, -3.243], [-4.324, 6.115, -3.243], [0.0, 6.115, -3.243], [0.0, 10.701, -1.081], [4.324, 4.586, -1.081], [-4.324, 4.586, -1.081], [0.0, 4.586, -1.081], [2.162, 3.057, -1.081], [-2.162, 3.057, -1.081], [-2.162, 9.172, -1.081], [2.162, 9.172, -1.081], [2.162, 1.529, 1.081], [-2.162, 1.529, 1.081], [-2.162, 7.643, 1.081], [2.162, 7.643, 1.081], [4.324, 6.115, 1.081], [0.0, 6.115, 1.081], [-8.647, 6.115, 1.081], [-4.324, 6.115, 1.081], [4.324, 4.586, 3.243], [0.0, 4.586, 3.243], [0.0, 10.701, 3.243], [-4.324, 4.586, 3.243], [-2.162, 3.057, 3.243], [2.162, 9.172, 3.243], [2.162, 3.057, 3.243], [-2.162, 9.172, 3.243], [-2.162, 1.529, 5.405], [2.162, 7.643, 5.405], [2.162, 1.529, 5.405], [-2.162, 7.643, 5.405], [0.0, 6.115, 5.405], [-4.324, 6.115, 5.405], [4.324, 6.115, 5.405], [0.0, 0.0, 5.405], [-2.155, 9.17, 7.458], [2.09, 9.136, 7.509], [-4.326, 4.5, 7.519], [0.012, 4.524, 7.53], [2.194, 2.987, 7.604], [4.332, 4.656, 7.637], [-0.032, 10.79, 7.656], [-2.125, 2.928, 7.662], [-4.303, 6.192, 9.459], [4.196, 6.539, 9.604], [0.056, 5.938, 9.682], [-2.096, 7.693, 9.768], [1.952, 7.837, 9.851], [-6.416, 7.699, 9.875], [6.642, 4.754, 10.066], [-2.185, 1.659, 10.021], [1.582, 10.896, 10.27], [4.169, 4.784, 11.659], [-4.503, 4.679, 11.789], [0.186, 4.484, 11.847], [-4.169, 7.915, 12.073], [-0.323, 11.121, 12.182], [-0.2, 8.243, 12.285], [-0.654, 1.737, 13.094], [4.339, 8.037, 13.426], [6.215, 4.719, 13.917], [1.633, 10.664, 13.981], [2.487, 4.818, 14.047], [-6.336, 7.643, 14.164], [-2.358, 7.771, 14.198], [-0.684, 5.432, 14.466], [1.694, 7.569, 14.427], [-3.935, 5.382, 14.595], [-2.33, 2.899, 16.12], [-4.131, 8.935, 16.16], [-0.496, 8.909, 16.088], [0.896, 2.997, 16.414], [3.03, 9.108, 16.426], [4.523, 6.178, 16.512], [8.04, 6.152, 16.465], [1.185, 6.206, 16.959], [-5.873, 6.19, 17.007], [-2.337, 6.226, 17.113], [1.039, 10.367, 18.893], [-2.329, 10.37, 18.741], [-4.064, 4.244, 19.074], [-0.654, 4.264, 19.026], [2.873, 4.244, 18.863], [1.023, 1.45, 19.387], [6.313, 7.537, 19.226], [-4.096, 7.611, 19.447], [-0.614, 7.602, 19.454], [2.892, 7.557, 19.467], [-5.825, 5.654, 21.515], [8.047, 5.591, 21.594], [-2.392, 5.655, 21.675], [1.011, 5.588, 21.487], [4.681, 5.631, 21.427], [2.802, 2.891, 21.935], [-0.687, 2.806, 22.016], [-2.34, 8.947, 21.997], [1.116, 8.96, 21.968], [4.64, 8.927, 22.164]]}, "structure_relaxed_in_r2scan": {"lattice_angstrom": [[8.647, 6.115, 0.0], [-8.647, 6.115, 0.0], [4.059, 1.499, 42.423]], "species": ["Lu", "Lu", "Lu", "Lu", "Lu", "Lu", "Lu", "Lu", "Lu", "Lu", "Te", "Te", "Te", "Zn", "Te", "Te", "Lu", "Te", "Lu", "Lu", "Zn", "Lu", "Zn", "Lu", "Te", "Lu", "Zn", "Zn", "Te", "Lu", "Te", "Zn", "Zn", "Zn", "Lu", "Lu", "Te", "Zn", "Te", "Zn", "Te", "Te", "Te", "Te", "Zn", "Te", "Te", "Zn", "Zn", "Zn", "Te", "Te", "Te", "Te", "Zn", "Zn", "Zn", "Zn", "Te", "Te", "Te", "Te", "Zn", "Zn", "Zn", "Zn", "Te", "Te", "Te", "Te", "Zn", "Zn", "Zn", "Zn", "Te", "Te", "Te", "Te", "Zn", "Zn", "Zn", "Zn", "Te", "Te", "Te", "Te", "Zn", "Zn", "Zn", "Zn", "Te", "Te", "Te", "Te", "Zn", "Zn", "Zn", "Zn", "Zn", "Zn", "Te", "Te", "Zn", "Te", "Te", "Zn", "Zn", "Zn", "Zn", "Te", "Te", "Te", "Lu", "Te", "Lu", "Te", "Te", "Te", "Lu", "Zn", "Lu", "Lu", "Lu", "Lu", "Lu", "Lu", "Te", "Zn", "Lu", "Zn", "Lu", "Lu", "Lu", "Lu", "Lu", "Lu", "Lu", "Lu", "Lu", "Lu", "Lu", "Lu", "Lu", "Lu", "Lu", "Lu", "Lu", "Lu", "Lu", "Lu", "Lu", "Lu", "Lu", "Lu", "Lu", "Lu", "Lu", "Lu", "Lu", "Lu", "Lu"], "cartesian_positions_angstrom": [[-1.3, 5.538, -18.398], [5.723, 5.788, -18.212], [-4.658, 5.817, -18.169], [0.433, 11.846, -18.038], [2.359, 5.575, -18.061], [0.562, 2.868, -17.854], [-1.396, 9.109, -17.738], [-2.877, 2.945, -17.571], [-4.558, 8.895, -17.308], [2.321, 9.066, -17.43], [0.324, 7.064, -16.609], [4.035, 6.886, -15.82], [-0.99, 1.255, -15.775], [-0.965, 4.168, -15.556], [1.917, 3.82, -15.276], [-4.56, 4.581, -15.364], [-2.421, 6.687, -15.23], [0.524, 10.314, -15.274], [-6.467, 6.882, -15.194], [6.224, 4.769, -14.974], [-4.137, 8.604, -14.148], [-3.045, 2.417, -13.876], [-0.413, 2.388, -12.699], [3.315, 5.564, -12.976], [0.186, 6.849, -13.061], [-4.439, 5.377, -12.428], [-2.849, 9.991, -12.422], [6.573, 6.282, -12.448], [-7.115, 6.622, -12.242], [0.128, 9.776, -12.358], [3.271, 8.497, -11.947], [-1.668, 4.712, -13.01], [0.813, 4.501, -12.019], [-2.468, 7.508, -12.338], [2.238, 2.826, -10.396], [6.342, 9.072, -10.516], [4.413, 4.726, -9.994], [-2.202, 8.739, -10.162], [-0.043, 4.428, -9.423], [2.327, 9.359, -9.442], [-0.057, 10.452, -9.53], [-4.298, 4.892, -9.51], [2.155, 1.582, -7.605], [-2.146, 7.746, -7.606], [-0.03, 6.199, -7.49], [-2.186, 1.556, -7.7], [2.226, 7.574, -7.534], [-0.017, 0.042, -7.55], [4.399, 6.052, -7.614], [-4.284, 6.323, -7.34], [-4.324, 4.586, -5.405], [0.0, 10.701, -5.405], [0.0, 4.586, -5.405], [4.324, 4.586, -5.405], [-2.162, 9.172, -5.405], [2.162, 3.057, -5.405], [2.162, 9.172, -5.405], [-2.162, 3.057, -5.405], [-2.162, 7.643, -3.243], [2.162, 1.529, -3.243], [2.162, 7.643, -3.243], [-2.162, 1.529, -3.243], [-8.647, 6.115, -3.243], [4.324, 6.115, -3.243], [-4.324, 6.115, -3.243], [0.0, 6.115, -3.243], [0.0, 10.701, -1.081], [4.324, 4.586, -1.081], [-4.324, 4.586, -1.081], [0.0, 4.586, -1.081], [2.162, 3.057, -1.081], [-2.162, 3.057, -1.081], [-2.162, 9.172, -1.081], [2.162, 9.172, -1.081], [2.162, 1.529, 1.081], [-2.162, 1.529, 1.081], [-2.162, 7.643, 1.081], [2.162, 7.643, 1.081], [4.324, 6.115, 1.081], [0.0, 6.115, 1.081], [-8.647, 6.115, 1.081], [-4.324, 6.115, 1.081], [4.324, 4.586, 3.243], [0.0, 4.586, 3.243], [0.0, 10.701, 3.243], [-4.324, 4.586, 3.243], [-2.162, 3.057, 3.243], [2.162, 9.172, 3.243], [2.162, 3.057, 3.243], [-2.162, 9.172, 3.243], [-2.162, 1.529, 5.405], [2.162, 7.643, 5.405], [2.162, 1.529, 5.405], [-2.162, 7.643, 5.405], [0.0, 6.115, 5.405], [-4.324, 6.115, 5.405], [4.324, 6.115, 5.405], [0.0, 0.0, 5.405], [-2.178, 9.194, 7.45], [2.065, 9.153, 7.514], [-4.319, 4.497, 7.501], [-0.002, 4.508, 7.507], [2.188, 2.982, 7.639], [4.306, 4.656, 7.602], [-0.048, 10.786, 7.638], [-2.141, 2.911, 7.701], [-4.264, 6.161, 9.482], [4.204, 6.513, 9.619], [0.072, 5.924, 9.676], [-2.051, 7.703, 9.733], [1.958, 7.826, 9.818], [-6.392, 7.669, 9.853], [6.66, 4.725, 10.101], [-2.171, 1.631, 10.009], [1.566, 10.876, 10.284], [4.149, 4.705, 11.616], [-4.512, 4.602, 11.764], [0.215, 4.386, 11.763], [-4.116, 7.838, 12.046], [-0.339, 11.096, 12.228], [-0.213, 8.246, 12.23], [-0.574, 1.692, 13.148], [4.316, 7.965, 13.538], [6.159, 4.711, 13.909], [1.662, 10.705, 13.965], [2.497, 4.816, 14.011], [-6.238, 7.653, 14.183], [-2.33, 7.737, 14.226], [-0.705, 5.322, 14.326], [1.575, 7.581, 14.393], [-3.889, 5.285, 14.541], [-2.328, 2.86, 16.155], [-4.084, 8.952, 16.19], [-0.527, 8.968, 16.146], [0.93, 2.972, 16.433], [2.987, 9.095, 16.438], [4.519, 6.146, 16.577], [8.022, 6.132, 16.504], [1.161, 6.194, 16.902], [-5.85, 6.154, 16.969], [-2.297, 6.153, 17.063], [1.054, 10.42, 18.977], [-2.347, 10.446, 18.851], [-4.068, 4.263, 19.158], [-0.619, 4.313, 19.091], [2.848, 4.272, 18.96], [1.041, 1.473, 19.44], [6.324, 7.587, 19.31], [-4.08, 7.643, 19.413], [-0.613, 7.665, 19.461], [2.851, 7.602, 19.482], [-5.798, 5.805, 21.637], [8.05, 5.671, 21.824], [-2.387, 5.753, 21.794], [1.027, 5.72, 21.674], [4.641, 5.791, 21.574], [2.838, 2.988, 22.051], [-0.67, 2.9, 22.097], [-2.368, 9.045, 22.116], [1.134, 9.077, 22.069], [4.608, 9.032, 22.278]]}}], "notes_on_the_results": {"notes": ["in cells 1 and 2 the two interfaces together are rich in the semiconductor's anions, as the search could choose among a face's endings and add atoms; a real contact with fewer to draw on could have another barrier", "at electron barriers under 0.19 eV the Fermi level is inside r²SCAN's own conduction band, whose electrons may hold the barrier up", "in all of its cells the two crystals have mixed, so the interface isn't abrupt: the barrier there is that of the mixed layer found, and not of the contact's own crystal and face, and the interface energy includes the heat of that reaction, as far as this thin cell and short search let it go", "the search could add or remove atoms at the chemical potentials given, as if from a reservoir, and the interface energy includes what that gained; had the two crystals been their only source, with pure elements left over, the same cells would give −1.18 J/m², or less if those elements reacted in turn", "the calculated gap is 0.2 to 0.4 eV narrower than the measured one"]}, "run_times": ["structure search with the learned potential PET-MAD, 3 runs (120 to 161 atoms): 658 to 870 s each on 16 vCPUs (AMD EPYC).", "r²SCAN relaxation in our DFT code (120 atoms): 3,202 s on 16 vCPUs (Intel Xeon).", "r²SCAN single point in our DFT code, 2 runs (120 to 161 atoms): 1,893 to 2,304 s each on 60 vCPUs (Intel Xeon).", "r²SCAN relaxation in our DFT code (161 atoms): 1,425 s on 60 vCPUs (Intel Xeon)."]}